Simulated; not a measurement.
{"subject": "A step of wet etching: the Nb–N bond of NbO(OH)₂–NHNbO(OH)₂, attacked in water by HF, with 3 further water molecules", "context": "The cluster is a free molecule that stands for one site of the oxidised surface of a nitride of Nb, with no lattice to hold it. A metal starts with at most four neighbours here, fewer than it has in many solids, and so may react far more easily than its film. Its levels include its uptake of water, which is taken to be fast, so they aren't like for like with a nonmetal's. It can take up only the case's own few waters, which it shares with any second metal, so it may still have too few. The etchant is met in dilute HF. Clusters and etchants are crossed systematically, so this needn't be a workable etch, and one step's rate isn't a film's etch rate.", "cluster_smiles": "[O]=[Nb]([OH])([OH])[NH:2][Nb:1](=[O])([OH])[OH]", "etchant_smiles": "[FH:3]", "numbered_atoms": "1 is the centre, 2 leaves it, and 3 or an atom like it attacks. Protons on N, O, S and halogens are free to move, so the names are of the starting forms.", "total_charge": 0, "method": {"search": "A learned potential (OrbMol-v2), with a correction for the solvent that we fitted to DFT, searched at random for the complexes, intermediates and saddles, with protons passing directly or by way of the other molecules. It kept only paths on which the named etchant breaks the named bond, though a water may bind the centre too, and which leave the cluster's other bonds whole. So an attack by another of the molecules, on another bond or on a capping group may be faster. It also left out structures with a further bridge to a metal, which can be much lower. Most of that search ran on a quicker network that we taught to copy the potential, which then refined the lowest. A second search tried more of the waters on each metal, and other ways of sharing them and their protons, at the minima and saddles of the likelier paths, and a third did so again at those that then seemed to decide the barrier. DFT converged those that seemed clearly lower, and ωB97M-V chose among them. B3LYP-D4 binds each of a metal's ligands about 10 kJ/mol more weakly than ωB97M-V. That, and its liking for H₃O⁺, were then allowed for in choosing those forms, the paths and the side wells. All structures are closed shells, so no path by way of radicals, or of the solid's own electrons and holes, was searched.", "structures_and_vibrations": "B3LYP-D4 in PySCF, in a C-PCM continuum of water with SMD's radii (but at least 2 Å for metals), then converged the lowest candidates, followed each saddle downhill to both its ends by relaxations in short steps, and gave the vibrations, by differences of its forces. Its basis is def2-SVP on H to F, and def2-TZVP on heavier atoms without the main groups' f functions, with diffuse functions on N, chalcogens and halogens. Every structure, vibration and energy here is from DFT or beyond. ", "energies": "Final energies are single points by PySCF, in the def2-TZVPD basis with density fitting, in SMD's continuum of water at 25 °C, with SMD18's radii for Br and I and at least 2 Å for each metal. Elements past Kr have def2's scalar-relativistic core potentials, and there is no other relativity, no spin–orbit coupling and no counterpoise correction. The second continuum is C-PCM, with 1.2 times the van der Waals radii (1.32 Å for H, and at least 2.4 Å for metals) and no surface tensions. The values in a vacuum are on the same structures. There most ions with two or more negative charges don't bind their last electrons, which only the basis holds in. CCSD(T) is a composite estimate of its basis limit in a vacuum, with ωB97M-V's solvation energy added: Hartree–Fock in quadruple zeta, MP2's correlation extrapolated from triple and quadruple zeta (both by PySCF), and Psi4's DLPNO-CCSD(T) less its local MP2 in triple zeta, with its normal cut-offs, but for a tight one on pairs and looser ones on triples. The bases are jun-cc-pV(n+d)Z for H, B to F and Al to Cl, cc-pwCVnZ for the d block, and aug-cc-pwCVnZ less its highest diffuse shell for the heavier p block, with core potentials from Cu on. The d block's outer cores and the heavier p block's d shells are correlated, and other cores are frozen. On 14 small reactions of ours, the local approximation was 0.014 eV (0.6% of their mean size) from canonical CCSD(T) on average, and at most 0.04 eV (3%), and bound every complex a little too weakly.", "charges_and_bond_orders": "Charges, Wiberg's bond orders (both in intrinsic atomic orbitals) and frontier levels are ωB97M-V's in SMD. Atoms are numbered by their lines in that point's own structure, and angles are in degrees.", "free_energies": "A free energy adds to each method's energy the zero-point and thermal terms of a rigid rotor and harmonic oscillator, with Grimme's free-rotor entropy for soft modes, at 1 mol/L. Each state is the lowest arrangement that was found for it, with no symmetry number or entropy of conformers, so values are for one bond. Changes of conformer and of hydrogen bonds, the moves of protons away from an intermediate's centre or within the reactants' and products' complexes, and a metal's uptake of water are all taken to be fast.", "barriers_and_rates": "The barrier is the largest rise in free energy along the path, from the separate reactants, their complex, or any intermediate that is reached before that rise's top. B3LYP-D4, with estimated thermal terms, judges which minima off the path are so reached. But where such a minimum seemed deep enough to raise the barrier, and its way in lay within about 30 kJ/mol of that top, ωB97M-V at 25 °C settles it for all methods. Every method's barrier is along the path that is lowest by ωB97M-V, which needn't be its own lowest. Rates are Eyring's, with no tunnelling or recrossing. The continuum is that of pure water at 25 °C at every temperature, which is a rough stand-in for a hot or concentrated bath, and its own entropy is counted in the energy. Bringing molecules together costs a gas's entropy here, so a barrier from the separate reactants probably grows too fast with temperature, by roughly 15 kJ/mol in 100 K, and these rates give no reliable activation energy."}, "known_errors": "These calculations missed their check against measurements, in every method. On 31 measured rates of molecules in water, ωB97M-V's barriers are 13 kJ/mol (17%) off on average, which is over a hundredfold in rate. It orders 49 of 53 clearly different pairs of molecules' rates rightly, but its differences are about as far off as the measured ones are large. Against 19 etch rates of Si, Ge and their compounds, each taken as one site's barrier, it's 27 kJ/mol (30%) off, and orders only 16 of 21 clear pairs rightly, so it doesn't predict selectivities. Its 22 activation energies are 30 kJ/mol (51%) too low on average. No molecule tested an oxidation, fluoride's attack on Si, or any bond of Si or Ge but Si–O, and nothing tested HfO₂, ZrO₂, a low-k film or any III–V compound but AlN. For metals, ωB97M-V's barriers are 15 kJ/mol (29%) too low on average for eight exchanges on dissolved Al and Ga. Against nine etch rates of metals' oxides they are 44 (54%) too low, and order only 8 of 14 clear pairs rightly. In our own tests, three new searches in place of the one, with an earlier and less thorough way of following them up, moved 102 barriers by 4 kJ/mol (6%) on average, 13 of them by over 10, and by at most 26. Converging and vibrating the structures again in a triple-zeta basis on every atom moved 21 smaller cases' barriers by 1.2 kJ/mol (1.4%) on average, and by at most 4. The forces leave out the grid's response. Adding it, on a finer grid, moved 34 structures' free energies by 0.3 kJ/mol on average (0.4% of a typical barrier), and by at most 3.", "separate_reactants": {"about": "The zero of every level is the cluster alone at 1 mol/L, and the etchant together with its waters at 1 mol/L, each in the continuum. Its metal has taken up no more water there, so the other levels include any that it then binds.", "cluster": {"centre": "Nb6", "centre's_charge": 1.85, "centre's_neighbours": [{"atoms": "Nb6–N5", "group": "NH(Nb), which leaves", "length_ang": 2.009, "bond_order": 0.88, "charge": -1.02, "hydrogen_bonds_accepted": 0}, {"atoms": "Nb6–O7", "group": "OH", "length_ang": 1.924, "bond_order": 0.88, "charge": -0.82, "hydrogen_bonds_accepted": 0, "angle_from_the_leaving_atom": 110}, {"atoms": "Nb6–O8", "group": "O", "length_ang": 1.729, "bond_order": 1.83, "charge": -0.71, "hydrogen_bonds_accepted": 0, "angle_from_the_leaving_atom": 107}, {"atoms": "Nb6–O9", "group": "OH", "length_ang": 1.924, "bond_order": 0.88, "charge": -0.82, "hydrogen_bonds_accepted": 0, "angle_from_the_leaving_atom": 109}], "highest_filled_eV": -10.074, "lowest_empty_eV": 0.548}, "etchant_with_its_waters": {"molecules": "HF + 3 H₂O", "highest_filled_eV": -11.694}}, "mechanism": "binding first: the metal takes a new group, beside its waters or in place of one, and the bond breaks afterwards", "lowest_path_found": [{"point": "the reactants' complex", "molecules": "Nb₂H₁₂NO₉⁺ + F⁻", "free_energy_at_25_C_kJ_per_mol": {"ωB97M-V": -65.7, "PBE0-D3(BJ)": -46.9, "r²SCAN-D4": -64.6, "LC-ωPBE-D3(BJ)": -70.1, "ωB97M-V in C-PCM": -74.3}, "energy_without_thermal_terms_by_ωB97M-V_kJ_per_mol": -153.9, "centre": "Nb6", "centre's_charge": 1.83, "centre's_neighbours": [{"atoms": "Nb6–N5", "group": "NH₂(Nb), which leaves", "length_ang": 2.171, "bond_order": 0.53, "charge": -0.97, "hydrogen_bonds_accepted": 0}, {"atoms": "Nb6–O7", "group": "O", "length_ang": 1.731, "bond_order": 1.83, "charge": -0.69, "hydrogen_bonds_accepted": 0, "angle_from_the_leaving_atom": 115}, {"atoms": "Nb6–O8", "group": "OH", "length_ang": 1.946, "bond_order": 0.82, "charge": -0.82, "hydrogen_bonds_accepted": 1, "angle_from_the_leaving_atom": 126}, {"atoms": "Nb6–O9", "group": "OH", "length_ang": 1.897, "bond_order": 1.01, "charge": -0.79, "hydrogen_bonds_accepted": 0, "angle_from_the_leaving_atom": 89}, {"atoms": "Nb6–O12", "group": "OH₂", "length_ang": 2.261, "bond_order": 0.29, "charge": -0.73, "hydrogen_bonds_accepted": 0, "angle_from_the_leaving_atom": 74}]}, {"point": "saddle 1", "what": "Between the two ends of its descents, Nb6–F10 forms.", "unstable_mode_per_cm": "79i", "that_mode_mostly_changes": ["Nb6–F10"], "free_energy_at_25_C_kJ_per_mol": {"ωB97M-V": -55.0, "PBE0-D3(BJ)": -33.2, "r²SCAN-D4": -54.3, "LC-ωPBE-D3(BJ)": -58.9, "ωB97M-V in C-PCM": -77.3}, "energy_without_thermal_terms_by_ωB97M-V_kJ_per_mol": -126.5, "centre": "Nb6", "centre's_charge": 1.83, "centre's_neighbours": [{"atoms": "Nb6–N5", "group": "NH₂(Nb), which leaves", "length_ang": 2.286, "bond_order": 0.39, "charge": -0.95, "hydrogen_bonds_accepted": 0}, {"atoms": "Nb6–O7", "group": "O", "length_ang": 1.732, "bond_order": 1.82, "charge": -0.7, "hydrogen_bonds_accepted": 0, "angle_from_the_leaving_atom": 95}, {"atoms": "Nb6–O8", "group": "OH", "length_ang": 1.961, "bond_order": 0.81, "charge": -0.85, "hydrogen_bonds_accepted": 0, "angle_from_the_leaving_atom": 160}, {"atoms": "Nb6–O9", "group": "OH", "length_ang": 1.942, "bond_order": 0.85, "charge": -0.82, "hydrogen_bonds_accepted": 0, "angle_from_the_leaving_atom": 84}, {"atoms": "Nb6–F10", "group": "FH", "length_ang": 3.034, "bond_order": 0.04, "charge": -0.56, "hydrogen_bonds_accepted": 0, "angle_from_the_leaving_atom": 94}, {"atoms": "Nb6–O12", "group": "OH", "length_ang": 2.033, "bond_order": 0.6, "charge": -0.85, "hydrogen_bonds_accepted": 1, "angle_from_the_leaving_atom": 76}]}, {"point": "intermediate 1", "what": "an intermediate with the bond whole, and a new group other than water on the metal", "molecules": "Nb₂H₁₂NO₉F", "free_energy_at_25_C_kJ_per_mol": {"ωB97M-V": -61.9, "PBE0-D3(BJ)": -35.7, "r²SCAN-D4": -60.5, "LC-ωPBE-D3(BJ)": -63.8, "ωB97M-V in C-PCM": -80.3}, "energy_without_thermal_terms_by_ωB97M-V_kJ_per_mol": -135.3, "centre": "Nb6", "centre's_charge": 1.8, "centre's_neighbours": [{"atoms": "Nb6–N5", "group": "NH₂(Nb), which leaves", "length_ang": 2.304, "bond_order": 0.37, "charge": -0.95, "hydrogen_bonds_accepted": 0}, {"atoms": "Nb6–O7", "group": "O", "length_ang": 1.737, "bond_order": 1.8, "charge": -0.71, "hydrogen_bonds_accepted": 0, "angle_from_the_leaving_atom": 96}, {"atoms": "Nb6–O8", "group": "OH", "length_ang": 1.96, "bond_order": 0.82, "charge": -0.83, "hydrogen_bonds_accepted": 0, "angle_from_the_leaving_atom": 163}, {"atoms": "Nb6–O9", "group": "OH", "length_ang": 1.953, "bond_order": 0.83, "charge": -0.83, "hydrogen_bonds_accepted": 0, "angle_from_the_leaving_atom": 83}, {"atoms": "Nb6–F10", "group": "FH", "length_ang": 2.558, "bond_order": 0.11, "charge": -0.56, "hydrogen_bonds_accepted": 0, "angle_from_the_leaving_atom": 91}, {"atoms": "Nb6–O12", "group": "OH", "length_ang": 2.036, "bond_order": 0.6, "charge": -0.87, "hydrogen_bonds_accepted": 1, "angle_from_the_leaving_atom": 76}]}, {"point": "saddle 2", "what": "Between the two ends of its descents, H19 moves from F10 to O3.", "unstable_mode_per_cm": "140i", "that_mode_mostly_changes": ["O3–H19", "F10–H19", "Nb6–F10"], "free_energy_at_25_C_kJ_per_mol": {"ωB97M-V": -63.8, "PBE0-D3(BJ)": -40.8, "r²SCAN-D4": -69.4, "LC-ωPBE-D3(BJ)": -67.0, "ωB97M-V in C-PCM": -88.5}, "energy_without_thermal_terms_by_ωB97M-V_kJ_per_mol": -132.6, "note": "By ωB97M-V, with the thermal terms, it lies under a neighbouring minimum, and so is no barrier from that side.", "centre": "Nb6", "centre's_charge": 1.8, "centre's_neighbours": [{"atoms": "Nb6–N5", "group": "NH₂(Nb), which leaves", "length_ang": 2.316, "bond_order": 0.36, "charge": -0.95, "hydrogen_bonds_accepted": 0}, {"atoms": "Nb6–O7", "group": "O", "length_ang": 1.735, "bond_order": 1.83, "charge": -0.7, "hydrogen_bonds_accepted": 0, "angle_from_the_leaving_atom": 96}, {"atoms": "Nb6–O8", "group": "OH", "length_ang": 1.967, "bond_order": 0.81, "charge": -0.84, "hydrogen_bonds_accepted": 0, "angle_from_the_leaving_atom": 165}, {"atoms": "Nb6–O9", "group": "OH", "length_ang": 1.966, "bond_order": 0.8, "charge": -0.85, "hydrogen_bonds_accepted": 0, "angle_from_the_leaving_atom": 82}, {"atoms": "Nb6–F10", "group": "FH", "length_ang": 2.402, "bond_order": 0.16, "charge": -0.58, "hydrogen_bonds_accepted": 0, "angle_from_the_leaving_atom": 87}, {"atoms": "Nb6–O12", "group": "OH", "length_ang": 2.041, "bond_order": 0.59, "charge": -0.85, "hydrogen_bonds_accepted": 1, "angle_from_the_leaving_atom": 79}], "other_changing_bonds": [{"atoms": "O3–H19", "length_ang": 1.227, "bond_order": 0.4}, {"atoms": "F10–H19", "length_ang": 1.117, "bond_order": 0.42}]}, {"point": "intermediate 2", "what": "an intermediate with the bond whole, and a new group other than water on the metal", "molecules": "Nb₂H₁₂NO₉F", "free_energy_at_25_C_kJ_per_mol": {"ωB97M-V": -108.9, "PBE0-D3(BJ)": -78.8, "r²SCAN-D4": -103.2, "LC-ωPBE-D3(BJ)": -111.0, "ωB97M-V in C-PCM": -132.7}, "energy_without_thermal_terms_by_ωB97M-V_kJ_per_mol": -191.6, "centre": "Nb6", "centre's_charge": 1.84, "centre's_neighbours": [{"atoms": "Nb6–N5", "group": "NH₂(Nb), which leaves", "length_ang": 2.279, "bond_order": 0.39, "charge": -0.96, "hydrogen_bonds_accepted": 0}, {"atoms": "Nb6–O7", "group": "O", "length_ang": 1.734, "bond_order": 1.84, "charge": -0.69, "hydrogen_bonds_accepted": 0, "angle_from_the_leaving_atom": 96}, {"atoms": "Nb6–O8", "group": "OH", "length_ang": 2.01, "bond_order": 0.66, "charge": -0.83, "hydrogen_bonds_accepted": 1, "angle_from_the_leaving_atom": 82}, {"atoms": "Nb6–O9", "group": "OH", "length_ang": 1.96, "bond_order": 0.83, "charge": -0.83, "hydrogen_bonds_accepted": 0, "angle_from_the_leaving_atom": 165}, {"atoms": "Nb6–F10", "group": "F", "length_ang": 1.965, "bond_order": 0.6, "charge": -0.59, "hydrogen_bonds_accepted": 0, "angle_from_the_leaving_atom": 79}, {"atoms": "Nb6–O12", "group": "OH₂", "length_ang": 2.43, "bond_order": 0.18, "charge": -0.76, "hydrogen_bonds_accepted": 0, "angle_from_the_leaving_atom": 87}]}, {"point": "saddle 3", "what": "Between the two ends of its descents, Nb6–N5 breaks and H22 moves from O12 to O3.", "unstable_mode_per_cm": "56i", "that_mode_mostly_changes": ["N5–Nb6"], "free_energy_at_25_C_kJ_per_mol": {"ωB97M-V": -79.4, "PBE0-D3(BJ)": -51.6, "r²SCAN-D4": -75.5, "LC-ωPBE-D3(BJ)": -80.2, "ωB97M-V in C-PCM": -106.3}, "energy_without_thermal_terms_by_ωB97M-V_kJ_per_mol": -148.6, "centre": "Nb6", "centre's_charge": 1.87, "centre's_neighbours": [{"atoms": "Nb6–N5", "group": "NH₂(Nb), which leaves", "length_ang": 2.964, "bond_order": 0.08, "charge": -0.91, "hydrogen_bonds_accepted": 0}, {"atoms": "Nb6–O7", "group": "O", "length_ang": 1.73, "bond_order": 1.82, "charge": -0.7, "hydrogen_bonds_accepted": 0, "angle_from_the_leaving_atom": 175}, {"atoms": "Nb6–O8", "group": "OH", "length_ang": 1.962, "bond_order": 0.8, "charge": -0.86, "hydrogen_bonds_accepted": 0, "angle_from_the_leaving_atom": 70}, {"atoms": "Nb6–O9", "group": "OH", "length_ang": 1.999, "bond_order": 0.68, "charge": -0.84, "hydrogen_bonds_accepted": 1, "angle_from_the_leaving_atom": 81}, {"atoms": "Nb6–F10", "group": "F", "length_ang": 1.976, "bond_order": 0.58, "charge": -0.6, "hydrogen_bonds_accepted": 0, "angle_from_the_leaving_atom": 77}, {"atoms": "Nb6–O12", "group": "OH", "length_ang": 2.081, "bond_order": 0.52, "charge": -0.84, "hydrogen_bonds_accepted": 1, "angle_from_the_leaving_atom": 81}], "other_changing_bonds": [{"atoms": "O3–H22", "length_ang": 1.078, "bond_order": 0.56}, {"atoms": "O12–H22", "length_ang": 1.383, "bond_order": 0.27}]}, {"point": "the products' complex", "molecules": "NbH₈NO₅ + NbH₄O₄F", "free_energy_at_25_C_kJ_per_mol": {"ωB97M-V": -152.7, "PBE0-D3(BJ)": -131.3, "r²SCAN-D4": -154.0, "LC-ωPBE-D3(BJ)": -157.3, "ωB97M-V in C-PCM": -176.5}, "energy_without_thermal_terms_by_ωB97M-V_kJ_per_mol": -232.3, "centre": "Nb6", "centre's_charge": 1.93, "centre's_neighbours": [{"atoms": "Nb6–N5", "group": "NH₃(Nb), which leaves", "length_ang": 6.113, "bond_order": 0, "charge": -0.79, "hydrogen_bonds_accepted": 0}, {"atoms": "Nb6–O7", "group": "O", "length_ang": 1.747, "bond_order": 1.68, "charge": -0.73, "hydrogen_bonds_accepted": 1}, {"atoms": "Nb6–O8", "group": "OH", "length_ang": 1.901, "bond_order": 0.95, "charge": -0.82, "hydrogen_bonds_accepted": 0}, {"atoms": "Nb6–O9", "group": "OH", "length_ang": 1.946, "bond_order": 0.83, "charge": -0.84, "hydrogen_bonds_accepted": 0}, {"atoms": "Nb6–F10", "group": "F", "length_ang": 1.945, "bond_order": 0.64, "charge": -0.57, "hydrogen_bonds_accepted": 0}, {"atoms": "Nb6–O12", "group": "OH₂", "length_ang": 2.215, "bond_order": 0.33, "charge": -0.73, "hydrogen_bonds_accepted": 0}]}], "barrier": {"at_25_C_kJ_per_mol": {"ωB97M-V": 29.4, "PBE0-D3(BJ)": 27.2, "r²SCAN-D4": 27.8, "LC-ωPBE-D3(BJ)": 30.8, "ωB97M-V in C-PCM": 26.4}, "range_over_the_methods_kJ_per_mol": 4.4, "that_range_as_percent_of_ωB97M-V's_barrier": 15, "by_ωB97M-V_it_runs": "from intermediate 2 to saddle 3", "its_parts_by_ωB97M-V_kJ_per_mol": {"energy_in_a_vacuum": -8.9, "the_continuum": 51.8, "zero_point_energy": -12.1, "thermal_enthalpy": 0.3, "minus_T_times_entropy": -1.8}, "the_same_rise_by_the_structures'_B3LYP-D4_kJ_per_mol": 26.0}, "rates": [{"celsius": 25, "barrier_by_ωB97M-V_kJ_per_mol": 29.4, "log10_of_the_rate_per_second_with_1_mol_per_L_of_etchant": {"ωB97M-V": 7.6, "PBE0-D3(BJ)": 8.0, "r²SCAN-D4": 7.9, "LC-ωPBE-D3(BJ)": 7.4, "ωB97M-V in C-PCM": 8.2}}, {"celsius": 80, "barrier_by_ωB97M-V_kJ_per_mol": 29.3, "log10_of_the_rate_per_second_with_1_mol_per_L_of_etchant": {"ωB97M-V": 8.5, "PBE0-D3(BJ)": 8.9, "r²SCAN-D4": 8.8, "LC-ωPBE-D3(BJ)": 8.3, "ωB97M-V in C-PCM": 9.0}}], "net_reaction": {"about": "That bond's reaction with the neutral reagent, between separate molecules in the continuum with no explicit water, each at 1 mol/L but for water, which is pure. The form of [NH2][Nb](=[O])([OH])[OH] that is used has NH₃(Nb) and O(Nb) in place of the named form's NH₂(Nb) and OH(Nb), since none was found that is clearly lower by ωB97M-V. Against eight measured equilibria, ωB97M-V's net reactions are 28 kJ/mol (109%) too favourable for the four in which HF replaces a borate's OH, and 6 (47%) off on average for the rest. Against the NBS tables (Wagman et al., J. Phys. Chem. Ref. Data 11, Suppl. 2, 1982), ωB97M-V in SMD hydrates a lone HF 14 kJ/mol (43%) too weakly, and a water 4 kJ/mol (16%) too strongly, which by itself makes the side with HF too high.", "smiles": "F + [O]=[Nb]([OH])([OH])[NH][Nb](=[O])([OH])[OH] >> [NH2][Nb](=[O])([OH])[OH] + [O]=[Nb]([OH])([OH])[F]", "free_energy_at_25_C_kJ_per_mol": {"ωB97M-V": -97.3, "PBE0-D3(BJ)": -93.4, "r²SCAN-D4": -103.1, "LC-ωPBE-D3(BJ)": -103.8, "CCSD(T)": -103.2, "ωB97M-V in C-PCM": -81.8}, "energy_without_thermal_terms_by_ωB97M-V_kJ_per_mol": -96.0}, "other_saddles_or_held_points": {"about": "These are the structures' own B3LYP-D4 energies, with no thermal terms, above the reactants' complex. None is on the paths above.", "list": [{"between": ["intermediate 2", "a side reaction's product"], "is_a_saddle": true, "energy_kJ_per_mol": 23.2, "changing_bonds_ang": ["Nb–F 3.09"]}, {"between": ["the reactants' complex", "intermediate 2"], "is_a_saddle": true, "energy_kJ_per_mol": 30.4, "changing_bonds_ang": ["O–H 1.29", "Nb–F 3.22", "F–H 1.08"]}]}, "starts_in_the_search": 10131, "series": ["MO(OH)₂–NHMO(OH)₂, in which what changes is the element M", "NbO(OH)₂–NHNbO(OH)₂ with each etchant"], "structures_ang": {"the separate cluster": ["O 1.255 1.457 -1.244", "Nb 1.661 0.657 0.233", "O 3.178 -0.503 0.009", "O 2.022 1.914 1.643", "N 0.037 -0.434 0.694", "Nb -1.752 -0.740 -0.168", "O -1.504 -1.482 -1.926", "O -2.615 -1.841 0.848", "O -2.686 0.937 -0.311", "H 3.634 -0.669 -0.832", "H 1.944 2.879 1.566", "H 0.176 -0.955 1.574", "H -1.819 -2.357 -2.205", "H -3.532 1.138 0.121"], "the reactants' complex": ["O -2.997 -1.255 -0.753", "Nb -1.519 -1.070 0.114", "O -0.302 -2.228 -1.290", "O -1.601 -2.648 1.246", "N -0.656 0.598 -1.165", "Nb 1.126 1.680 -0.561", "O 1.368 3.194 -1.365", "O 2.021 1.517 1.159", "O 2.168 0.456 -1.568", "F 2.091 -1.991 -0.787", "O 0.672 -1.044 1.204", "O -0.565 2.512 0.689", "O -1.919 0.368 1.398", "H -1.113 1.781 1.102", "H -0.844 -2.844 1.822", "H -0.485 0.217 -2.101", "H 2.254 2.280 1.712", "H 2.202 -0.516 -1.308", "H 0.725 -2.187 -1.161", "H -1.435 1.258 -1.279", "H 1.060 -0.241 1.599", "H -0.283 3.097 1.411", "H 1.368 -1.409 0.596", "H -0.488 -2.147 -2.238", "H -2.847 0.624 1.523"], "saddle 1": ["O -0.886 -2.499 -1.261", "Nb -0.646 -1.432 0.327", "O 1.063 -1.751 0.619", "O -1.507 -2.456 1.722", "N -0.501 0.400 -0.825", "Nb 1.420 1.634 -0.948", "O 0.785 2.811 -2.047", "O 3.140 2.418 -0.425", "O 2.027 0.171 -2.072", "F 2.976 -0.270 0.830", "O -2.965 -0.835 -0.029", "O 0.697 2.024 0.912", "O -0.827 0.209 1.795", "H 1.278 2.541 1.491", "H -2.374 -2.263 2.112", "H -0.707 0.155 -1.799", "H 3.369 3.317 -0.704", "H 2.141 -0.736 -1.748", "H 2.222 -0.921 0.765", "H -1.238 1.057 -0.550", "H -3.612 -1.538 0.143", "H -0.693 -0.045 2.721", "H -3.230 -0.441 -0.876", "H -1.734 -2.543 -1.731", "H -0.201 0.994 1.579"], "intermediate 1": ["O -2.006 -1.074 -2.032", "Nb -1.313 -1.079 -0.447", "O 0.474 -1.857 -0.942", "O -2.163 -2.611 0.379", "N -0.687 0.981 -0.324", "Nb 1.489 1.737 -0.362", "O 1.080 3.420 -0.488", "O 3.417 1.916 -0.054", "O 1.410 1.163 -2.227", "F 2.390 -0.654 -0.244", "O -3.075 -0.077 0.578", "O 1.160 1.235 1.584", "O -0.311 -0.899 1.668", "H 1.937 1.314 2.158", "H -2.232 -2.709 1.342", "H -1.124 1.477 -1.108", "H 3.944 1.120 0.118", "H 1.313 0.234 -2.487", "H 1.570 -1.243 -0.540", "H -1.059 1.422 0.523", "H -3.403 0.782 0.262", "H 0.333 -0.127 1.759", "H -3.857 -0.641 0.702", "H 0.594 -2.148 -1.861", "H 0.119 -1.682 2.044"], "saddle 2": ["O -0.798 -2.545 -1.267", "Nb -0.640 -1.478 0.317", "O 1.090 -1.766 0.687", "O -1.569 -2.498 1.649", "N -0.383 0.353 -0.791", "Nb 1.467 1.745 -0.762", "O 0.705 3.074 -1.575", "O 3.202 2.585 -0.369", "O 1.996 0.632 -2.294", "F 2.632 -0.043 0.341", "O -2.886 -0.846 -0.144", "O 0.789 1.932 1.154", "O -0.874 0.141 1.793", "H 0.527 2.832 1.406", "H -2.402 -2.281 2.097", "H -0.504 0.118 -1.781", "H 3.863 2.086 0.135", "H 2.295 -0.280 -2.162", "H 1.957 -0.913 0.531", "H -1.146 1.000 -0.569", "H -3.555 -1.531 0.020", "H -0.829 -0.129 2.723", "H -3.112 -0.459 -1.005", "H -1.616 -2.647 -1.780", "H -0.210 0.916 1.645"], "intermediate 2": ["O -0.376 1.919 2.494", "Nb -0.394 0.170 1.667", "O 0.223 -1.670 0.610", "O -2.079 0.101 1.210", "N 0.437 0.938 -0.198", "Nb -0.199 0.541 -2.350", "O 1.199 1.266 -3.076", "O 0.517 -1.287 -1.919", "O -1.189 0.089 -3.980", "F -1.315 2.103 -1.922", "O 2.007 0.224 2.159", "O -2.183 -0.513 -1.425", "O -0.306 -1.018 3.205", "H 0.901 -2.235 1.010", "H 1.423 -1.471 -2.212", "H 0.396 1.958 -0.108", "H 0.395 -1.617 -0.390", "H -2.075 -0.301 -3.919", "H 2.221 0.122 3.101", "H 1.437 0.713 -0.218", "H -2.296 -0.333 -0.460", "H -2.204 -1.478 -1.513", "H 2.532 0.984 1.862", "H 0.442 2.283 2.869", "H 0.487 -1.490 3.502"], "saddle 3": ["O 2.086 -2.344 -0.934", "Nb 1.235 -0.604 -1.066", "O -0.442 0.578 -1.713", "O -0.616 -1.805 -0.223", "N 1.290 0.062 0.818", "Nb -1.026 1.534 1.937", "O -2.303 2.393 2.729", "O -0.182 0.447 3.335", "O -1.984 -0.038 1.156", "F 0.445 2.849 2.045", "O 0.516 -1.535 -3.060", "O -1.096 2.238 -0.020", "O 2.443 0.450 -1.714", "H -1.244 0.109 -1.992", "H -0.423 -2.588 0.317", "H 1.972 0.752 1.133", "H -0.576 0.437 4.221", "H -2.876 0.083 0.798", "H 1.072 -2.243 -3.425", "H 1.020 -0.535 1.601", "H -1.202 -1.206 0.331", "H -0.745 1.328 -1.001", "H 0.294 -0.947 -3.801", "H -0.630 3.073 -0.178", "H 2.974 -2.488 -1.297"], "the products' complex": ["O -0.257 -3.225 -1.306", "Nb 0.373 -1.639 -0.997", "O 0.019 -1.437 0.972", "O 1.483 -1.407 -2.598", "N 2.375 -2.433 -0.137", "Nb -1.256 2.134 1.687", "O 0.438 2.288 1.289", "O -1.753 0.305 1.829", "O -2.203 3.803 1.362", "F -1.223 2.430 3.610", "O 1.434 0.457 -0.490", "O -1.861 1.778 -0.414", "O -1.152 -0.458 -1.514", "H -0.029 -2.242 1.507", "H 2.223 -0.788 -2.683", "H 2.898 -2.996 -0.813", "H -1.093 -0.393 1.518", "H -3.159 3.849 1.204", "H 2.252 -3.006 0.702", "H 2.983 -1.653 0.128", "H 1.665 1.014 -1.249", "H -1.570 0.914 -0.861", "H 1.078 1.077 0.193", "H -1.722 2.500 -1.045", "H -1.942 -0.873 -1.893"]}, "run_times": ["search by a learned potential (OrbMol-v2) plus a model of solvation (25 atoms): 584 s on 32 vCPUs (AMD EPYC).", "convergence of saddles, with the descents to their ends, by B3LYP-D4 in C-PCM water, in PySCF, 6 runs (25 atoms): 544 to 2,498 s each on 16 vCPUs (AMD EPYC, Intel Xeon).", "relaxation of the lowest candidates by B3LYP-D4 in C-PCM water, in PySCF, 9 runs (25 atoms): 231 to 785 s each on 16 vCPUs (AMD EPYC, Intel Xeon).", "search by a learned potential (OrbMol-v2) plus a model of solvation, 7 runs (9 to 25 atoms): 18 to 1,597 s each on 16 vCPUs (AMD EPYC).", "vibrations by B3LYP-D4 in C-PCM water, in PySCF, 10 runs (25 atoms): 502 to 1,093 s each on 32 vCPUs (AMD EPYC, Intel Xeon).", "def2-TZVPD single points in PySCF, in four functionals in SMD water, and in ωB97M-V also in C-PCM and a vacuum, 13 runs (25 atoms): 627 to 1,115 s each on 8 vCPUs (AMD EPYC, Intel Xeon).", "relaxation of the lowest candidates by B3LYP-D4 in C-PCM water, in PySCF (14 atoms): 375 s on 8 vCPUs (Intel Xeon).", "vibrations by B3LYP-D4 in C-PCM water, in PySCF (14 atoms): 229 s on 16 vCPUs (AMD EPYC).", "relaxation of the lowest candidates by B3LYP-D4 in C-PCM water, in PySCF, 9 runs (2 to 11 atoms): 12 to 117 s each on 4 vCPUs (AMD EPYC, Intel Xeon).", "vibrations by B3LYP-D4 in C-PCM water, in PySCF, 6 runs (2 to 11 atoms): 7 to 146 s each on 4 vCPUs (AMD EPYC, Intel Xeon).", "def2-TZVPD single points in PySCF, in four functionals in SMD water, and in ωB97M-V also in C-PCM and a vacuum, 7 runs (2 to 14 atoms): 11 to 562 s each on 4 vCPUs (AMD EPYC, Intel Xeon).", "search by a learned potential (OrbMol-v2) plus a model of solvation, 3 runs (2 to 9 atoms): 11 to 139 s each on 4 vCPUs (AMD EPYC)."]}